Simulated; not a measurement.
{"formula": "Sr5Ge7", "space_group": "P-62m", "property": "relaxed structure and formation energy", "method": {"name": "r²SCAN", "program": "dft", "known_error": "On alloys and other crystals with few anions or none in our tests, it missed measured formation enthalpies by 0.05 eV per atom and volumes by 1.5% on average. Its competing phases and elements may have used any of our builds. Put on one zero, their energies agreed within 0.13 meV per atom in nine of ten, but about one magnetic run in fifty ended in another state."}, "notes": ["A learned potential took the relaxation's first steps, and DFT finished it. No distortion of lower symmetry was looked for, except any that an order of spins or orbitals brings, so the crystal may be unstable against one.", "The hull is built from a list of measured and predicted phases of these elements, in the same method. Most of those were relaxed by a learned potential and then loosely by DFT, which in a few left the potential's cell as it was.", "The states at the Fermi level are averaged over about 0.1 eV.", "A label such as Sr1 counts that element's sites, in the structure's order.", "The formation energy is relative to fcc Sr (ferromagnetic in r²SCAN, unlike the real metal; the moments lower that metal by about 8 meV per Sr atom) and diamond Ge.", "Our list of phases has no other structure of this formula, so none was compared."], "structure": {"cell": {"a": 9.447, "c": 4.257}, "sites": [["Sr", "2c", "1/3", "2/3", 0], ["Sr", "3g", 0.2496, 0, 0.5], ["Ge", "1a", 0, 0, 0], ["Ge", "3f", 0.7259, 0, 0], ["Ge", "3g", 0.5756, 0, 0.5]], "relaxed_in": "r²SCAN", "before_relaxation": {"source": "a calculated one, made by putting other elements into a structure from the Materials Project or the Crystallography Open Database and relaxing it with the learned potential PET-OMat", "space_group": "P-62m", "cell": {"a": 9.463, "c": 4.374}, "sites": [["Sr", "2c", "1/3", "2/3", 0], ["Sr", "3g", 0.2497, 0, 0.5], ["Ge", "1a", 0, 0, 0], ["Ge", "3f", 0.7223, 0, 0], ["Ge", "3g", 0.5771, 0, 0.5]]}}, "values": {"formation_energy_eV_per_atom": -0.6, "energy_above_hull_meV_per_atom": 46, "cohesive_energy_eV_per_atom": 3.61, "band_gap_eV": 0.0, "states_at_fermi_level_per_eV_per_atom": 0.33, "unenhanced_sommerfeld_coefficient_mJ_per_K2_per_mol_of_atoms": 0.78, "density_g_per_cm3": 4.78, "volume_Å3_per_atom": 27.41, "magnetic_order": "none", "dimensions_of_bonding": 3, "is_polar": false, "nearest_neighbours_Å": {"Ge–Ge": 2.56, "Sr–Ge": 3.08}, "neighbours": {"Sr1": "9 Ge (3 at 3.46 and 6 at 3.53 Å) and 8 Sr (6 at 4.19 and 2 at 4.26 Å)", "Sr2": "9 Ge at 3.08 to 3.49 Å and 8 Sr (2 at 4.08, 4 at 4.19 and 2 at 4.26 Å)", "Ge1": "3 Ge at 2.59 Å and 6 Sr at 3.18 Å", "Ge2": "3 Ge (2 at 2.56 and 1 at 2.59 Å) and 6 Sr (4 at 3.27 and 2 at 3.46 Å)", "Ge3": "2 Ge at 2.56 Å (113° apart) and 7 Sr (1 at 3.08, 2 at 3.49 and 4 at 3.53 Å)"}, "lowest_mixture_of_other_formulas": [{"formula": "SrGe", "space_group": "Cmcm", "share_of_atoms": 0.5, "formation_energy_eV_per_atom": -0.721, "structure_is_from": "the Materials Project"}, {"formula": "SrGe2", "space_group": "P-3m1", "share_of_atoms": 0.5, "formation_energy_eV_per_atom": -0.572, "structure_is_from": "the Materials Project"}], "energy_above_that_mixture_meV_per_atom": 46}, "notes_on_the_results": {"notes": ["No lower state came from starting with parallel or opposed spins."]}, "run_times": {"relaxation_and_ground_state": ["The learned potential PET-MAD, first guess at the structure, which DFT may not use (12 atoms): 13 s on 4 vCPUs (AMD EPYC).", "r²SCAN single point, 6 runs (12 atoms): from 15 s (128 k-points, light settings) to 31 s (324 k-points) on 4 vCPUs (AMD EPYC), summing to 2.5 min.", "r²SCAN single point, 5 runs (spin-polarised, light settings): from 9 s (24 atoms, 4×4×4 k-mesh) to 26 s (24 atoms, 64 k-points) on 16 vCPUs (AMD EPYC), summing to 87 s.", "r²SCAN relaxation (12 atoms, 144 k-points, 5 steps): 10 s on 16 vCPUs (AMD EPYC).", "r²SCAN single point with band energies (12 atoms, 225 k-points, bands at 92 k-points): 22 s on 16 vCPUs (AMD EPYC).", "Together these used 43 vCPU-minutes."]}}